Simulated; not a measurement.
{"formula": "Ba5Ag2Au", "space_group": "C2/c", "property": "orbital make-up of the electronic states", "method": {"name": "r²SCAN, with Löwdin's projections of the states", "program": "our DFT code", "known_error": "In our tests on 61 crystals, our DFT code and VASP agreed within 0.05 eV on a centre and 1 point on a share nine times in ten, but another choice of orbitals often changes a share by 10 to 60% of itself, and typically moves a centre by 0.1 eV, or by 0.3 for an early metal's d and 0.7 for a metal's p."}, "notes": ["Our DFT code projects the states on free atoms' orbitals, made orthogonal by Löwdin's method, and our own script averages over energy, so counts and shares are approximate.", "A shell's centre is the mean energy of the middle 80% of its filled states, over all its element's atoms, and its marks are the means around their 10% and 90% points. Its count includes its share of the bonds, so a formally empty shell has one too.", "Energies are from the Fermi level, and states are counted down to −12 eV, or −17 for Ba 5p. A shell may have gaps between its marks, so its centre is a mean and needn't be a level. Weight in a distant band can pull a mark far out, and the centre too.", "Densities of states are of both spins, and are converged to about 5%, except beside narrow peaks and in dips. Those at the Fermi level are averaged over about 0.1 eV, so beside a steep edge they take in its tail.", "The rest of the states lies in shells that aren't named, such as most elements' outer s, or in no orbital, as between the atoms. Most metals' empty p shells aren't projected on, so their neighbours' counts and shares take in part of that weight.", "The empty d shell of Ba is projected on for the shares, and not for the counts.", "The d shell of Ba is wide enough to take in part of the neighbours' states, so its weight at the Fermi level can be too high.", "These states are calculated without spin–orbit coupling, which would split Au 5d and Ba 5p."], "structure": {"cell": {"a": 19.759, "b": 8.085, "c": 8.874, "beta": 96.93}, "sites": [["Ba", "4e", 0, 0.0686, 0.25], ["Ba", "8f", 0.094, 0.3978, 0.92], ["Ba", "8f", 0.2112, 0.0793, 0.3116], ["Ag", "8f", 0.1003, 0.2057, 0.5747], ["Au", "4c", 0.25, 0.25, 0]], "relaxed_in": "r²SCAN", "starting_structure": "a calculated one from the Alexandria database"}, "values": {"filled_shells": {"Ba 5p": {"electrons_per_atom": 6.0, "centre_eV": -14.64, "lower_mark_eV": -14.8, "upper_mark_eV": -14.5}, "Ag 4d": {"electrons_per_atom": 9.9, "centre_eV": -4.9, "lower_mark_eV": -5.0, "upper_mark_eV": -4.8}, "Au 5d": {"electrons_per_atom": 9.8, "centre_eV": -5.0, "lower_mark_eV": -5.1, "upper_mark_eV": -4.9}}, "states_at_the_fermi_level_per_eV_per_atom": 0.87, "mean_states_per_eV_per_atom_in_ranges_from_the_fermi_level": {"−1.5 to 0 eV": 0.58, "−0.3 to 0 eV": 0.64, "0 to 0.3 eV": 1.16, "0 to 1.5 eV": 1.46}, "shares_at_the_fermi_level_percent": {"Ba 5d": 73, "Ag 4d": 1, "the rest": 26}, "states_at_the_fermi_level_per_eV_per_atom_of_its_element": {"Ba 5d": 1.02, "Ag 4d": 0.022, "Au 5d": 0.033}}, "ground_state": {"method": "r²SCAN", "program": "our DFT code", "energy_above_hull_meV_per_atom": 31, "magnetic_order": "none"}, "notes_on_the_results": {"notes": ["Within 1.5 eV of the Fermi level the density of states, per eV and atom and averaged over about 0.1 eV, is highest (1.92) at +0.80 eV. Unaveraged, it is under 0.002, as in a gap or a very light band, from about −2.39 to −1.44 eV."]}, "run_times": {"this_property": ["Our DFT code, r²SCAN single point with density of states, 2 runs (16 atoms, 100 k-points, 648-point k-mesh for the density of states): 3.5 to 4.0 min each on 16 vCPUs (Intel Xeon).", "Of these, the runs added for the analysis of the shells (methods run: r²SCAN) used 64 vCPU-minutes.", "Of these, the runs added for the analysis of the Fermi level (methods run: r²SCAN) used 56 vCPU-minutes.", "A calculation may also rest on runs that weren't added for it."]}}